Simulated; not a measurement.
{"material": "amorphous Hf₄₀Ta₃₅Si₂₅ oxide", "nominal_atomic_percent": {"Hf": 12.6, "O": 68.5, "Si": 7.87, "Ta": 11.02}, "how_its_cells_were_made": "The learned potential PET-MAD-S 1.6 cooled 6 melts of about 100 atoms (starting temperature 4200 to 4500 K) at 93 to 99 K/ps, with its pressure corrected to DFT's, to 45% of their starting temperature, and then to 300 K in a few ps. VASP, in r²SCAN+rVV10 without spin, then relaxed each glass's atoms and volume at 0 K. Springs kept the hot anions from pairing. So fast a quench leaves more disorder than a real glass has, and the composition may really crystallise or unmix.", "cells": 6, "density": {"method": "The volume that VASP's r²SCAN+rVV10 gave after the learned potential's quench.", "known_error": "It was 4% from the measured density (root mean square) in 45 oxide glasses and dense films.", "g_per_cm3": 7.0}, "thermal_conductivity": {"method": "Calculated by the harmonic theory of Allen and Feldman, in r²SCAN+rVV10 without spin, by our plane-wave PAW DFT code. That relaxed each cell's atoms again at its volume, to 0.003 eV/Å, and found its force constants by perturbation theory, at 500 eV and Γ. They were interpolated to 4×4×4 wavevectors, with the long-ranged forces of the Born charges. A mode's diffusivity sums its couplings to the others by the heat flux, and we gave that sum's delta function a Gaussian's standard deviation of 1.2 to 1.3 meV, which is four spacings of the lower half of the modes. The modes have Bose–Einstein statistics, and the structure is frozen at every temperature. Anharmonicity, the long free paths of sound waves, any electrons' heat and a film's interfaces are left out.", "known_error": "It usually reads low, and it failed its check on films. For about 55 bulk oxide glasses at room temperature, it gave a median 0.8 of the measured value, and 0.65 to 1.1 for eight in ten. About a quarter of those were measured as diffusivities, which we multiplied by our own heat capacities. For 19 oxide and nitride films the median was 0.8 too, but that range was 0.5 to 1.6, and it predicted the changes between one laboratory's films no better than assuming none. In–Zn and In–Ga–Zn oxides read 0.45 to 0.75, and no oxide of Hf or Zr could be checked. Other temperatures are nearly unchecked, and the cold values can be much lower still, as Si₃N₄'s was at 100 K.", "numerical_tests": "In tests on three to fourteen oxide cells each, other k-points, a higher cutoff or HSE06 moved the value at 300 K by under 2%. Twice the atoms moved Al₂O₃'s by 2%, and SiO₂'s by −1 ± 8%. VASP's force constants, with our own sum, agreed within 3% in two cells.", "at_300_k_w_per_m_k": 0.662, "its_standard_error_over_the_cells": 0.02, "by_cell_at_300_k_w_per_m_k": {"1": 0.664, "2": 0.661, "3": 0.737, "4": 0.674, "5": 0.648, "6": 0.589}, "thermal_diffusivity_at_300_k_mm2_per_s": 0.298, "by_temperature_w_per_m_k": {"100 K": 0.338, "150 K": 0.456, "200 K": 0.545, "250 K": 0.612, "300 K": 0.662, "400 K": 0.73, "500 K": 0.77, "600 K": 0.796}}, "minimum_thermal_conductivity": {"method": "Cahill and Pohl's formula, for comparison, with the speeds of sound from Voigt's averages of VASP's r²SCAN+rVV10 elastic constants. For those a learned potential proposed how the ions follow a strain.", "known_error": "For about 75 oxides and nitrides, the value at 300 K was a median 1.0 times the measured one, and 0.7 to 1.6 for eight in ten. Such cells' Young's moduli average about a fifth under the measured ones, so the speeds are probably a tenth low.", "longitudinal_and_transverse_speeds_km_per_s": [4.41, 2.39], "at_300_k_w_per_m_k": 0.84, "at_high_temperature_w_per_m_k": 0.92}, "thermodynamics": {"method": "Our harmonic sums over the same r²SCAN+rVV10 modes of our DFT code, at constant volume.", "known_error": "They weren't checked against measurements. They leave out anharmonicity, expansion, the glass transition and the configurational entropy.", "heat_capacity_j_per_g_k": {"100 K": 0.132, "150 K": 0.196, "200 K": 0.247, "250 K": 0.287, "300 K": 0.317, "400 K": 0.36, "500 K": 0.385, "600 K": 0.402}, "vibrational_entropy_at_300_k_j_per_k_and_mole_of_atoms": 18.9, "zero_point_energy_mev_per_atom": 78.2}, "vibrations": {"method": "Our sums over the same harmonic r²SCAN+rVV10 modes and Allen–Feldman diffusivities of our DFT code, with the cells pooled. A participation ratio is 1 where all atoms share a mode's energy equally.", "known_error": "They weren't checked against measurements. In four cells of various glasses, VASP's wavenumbers agreed within about 5 cm⁻¹ (root mean square). So small a cell describes the lowest band poorly, and overstates a localised mode's participation ratio.", "columns": ["per cent of the modes", "their mean diffusivity in mm²/s", "per cent of the conductivity at 300 K", "their mean participation ratio at Γ", "per cent of the infrared intensity at Γ, by the Born charges of every cell"], "by_wavenumber_per_cm": {"0 to 100": [10.0, 0.517, 24.1, 0.22, 0.6], "100 to 200": [16.7, 0.325, 24.7, 0.31, 3.3], "200 to 300": [14.4, 0.251, 15.3, 0.35, 9.0], "300 to 400": [13.0, 0.262, 12.8, 0.34, 14.3], "400 to 500": [11.5, 0.22, 8.4, 0.28, 13.0], "500 to 600": [10.0, 0.208, 5.8, 0.23, 15.0], "600 to 700": [7.0, 0.264, 4.1, 0.2, 11.5], "700 to 800": [4.7, 0.271, 2.3, 0.18, 8.4], "800 to 900": [4.4, 0.213, 1.3, 0.14, 8.5], "900 to 1000": [4.5, 0.146, 0.7, 0.11, 7.8], "1000 to 1100": [3.0, 0.167, 0.4, 0.08, 6.1], "1100 to 1200": [0.8, 0.113, 0.1, 0.03, 2.7]}}, "dielectric_response": {"method": "Perturbation theory in r²SCAN+rVV10 by our DFT code, on a shifted 2×2×2 mesh, with the ions' part from the harmonic modes at Γ. One soft mode can dominate that part in a cell, so these are medians over every cell.", "known_error": "These weren't themselves checked against measurements. In 356 oxide cells both constants were a median 2% above those of a method in VASP, whose static constant erred by about 25% against measured oxides. That one was 1.6 to 1.8 times too high for five of nine films with much La or Zr, and only 0.4 to 0.6 of the four highest measured constants, those of Nb₂O₅, SrTa₂O₆, LaLuO₃ and a bismuth borate.", "electronic_dielectric_constant": 3.76, "static_dielectric_constant": 13.6, "mean_born_charges_e": {"Hf": 4.95, "O": -2.26, "Si": 3.7, "Ta": 5.71}}, "run_times": ["r²SCAN+rVV10 relaxation, perturbation theory with a field and Allen–Feldman sums in our DFT code, 6 runs (98 to 102 atoms): 529 to 722 s each on 16 vCPUs (AMD EPYC)."]}